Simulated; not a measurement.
{"formula": "Ca2Ni4SnSi", "space_group": "P-3m1", "property": "plasma frequency and Fermi velocity", "method": {"name": "r²SCAN", "program": "The DFT code and BoltzTraP2 26.3.1", "known_error": "In our tests on 28 metals, its plasma frequencies missed the measured ones by 13% in the median and were mostly too high, most of all in the magnets Fe and FeSn, at 1.7 and 2.6 times the measured."}, "notes": ["BoltzTraP2 interpolated the bands from 2719 irreducible k-points. The sums over the Fermi surface are at 300 K, without spin–orbit coupling. The plasma frequency is Drude's, unscreened. All electrons are taken to have one mean free path λ, which isn't calculated. Correlations that make electrons heavier are left out."], "structure": {"cell": {"a": 4.15, "c": 9.805}, "sites": [["Ca", "2d", "1/3", "2/3", 0.2547], ["Ni", "2d", "1/3", "2/3", 0.5332], ["Ni", "2d", "1/3", "2/3", 0.9575], ["Sn", "1a", 0, 0, 0], ["Si", "1b", 0, 0, 0.5]], "relaxed_in": "r²SCAN", "starting_structure": "a calculated one from the Open Quantum Materials Database"}, "values": {"plasma_frequency_eV": 5.17, "rms_fermi_velocity_1e5_m_per_s": 5.83, "resistivity_times_mean_free_path_1e-16_ohm_m2": 11.2, "lowest_plasma_frequency_eV": 2.5, "highest_plasma_frequency_eV": 6.08, "resistivity_times_mean_free_path_along_best_axis_1e-16_ohm_m2": 8.34, "resistivity_times_mean_free_path_along_worst_axis_1e-16_ohm_m2": 36.8}, "ground_state": {"method": "r²SCAN", "program": "dft", "energy_above_hull_meV_per_atom": 124, "magnetic_order": "none"}, "notes_on_the_results": {"notes": ["The plasma frequency is 6.08 eV in the ab plane and 2.50 along c, with a root mean square of 5.17. On their own k-mesh, these sums have 0.55 states per eV and atom at the Fermi level.", "The resistivity times λ is 8.34 × 10⁻¹⁶ Ω m² in the ab plane and 36.8 along c, with a harmonic mean of 11.2."]}, "run_times": {"this_property": ["r²SCAN single point with band energies (8 atoms, 400 k-points, bands at 68 k-points): 19 s on 4 vCPUs (Intel Xeon).", "r²SCAN single point with band energies, 9 runs (8 atoms, 400 k-points): from 7 s (bands at 320 k-points) to 36 s (bands at 1,359 k-points) on 16 vCPUs, summing to 3.0 min.", "BoltzTraP2, band interpolation and Boltzmann transport, 5 runs (8 atoms, 5 bands): from 5 s (68 irreducible k-points) to 51 s (2,719 irreducible k-points) on 4 vCPUs (AMD EPYC), summing to 77 s.", "Together these used 55 vCPU-minutes."]}}